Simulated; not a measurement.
{"formula": "Cu2CdSiS4", "space_group": "Pmn2_1", "property": "the gap's shift by zero-point motion and by warming, and its slope", "method": {"name": "the gap with temperature, starting from the crystal as relaxed in r²SCAN", "program": "VASP 6.6.1; our DFT code; the learned potential PET-OMAD; the learned potential PET-MAD", "settings": {"functional": "r2SCAN"}, "run_in": "r²SCAN", "by_quantity": ["band gap: r²SCAN's gap plus its shift to 300 K, by r²SCAN's harmonic phonons, and in part a learned potential's expansion of a structure that it relaxed and DFT didn't", "slope of the gap with temperature, zero-point shift of the gap: r²SCAN's harmonic phonons, and in part a learned potential's expansion of a structure that it relaxed and DFT didn't"], "in_general": "Second-order perturbation theory (Allen, Heine and Cardona, non-adiabatic) shifts the ground state's band edges by PBEsol's or r²SCAN's harmonic phonons, corrected for long polar waves. Thermal expansion comes from a learned potential, which relaxes the crystal itself, and its effect from the ground state's method. Anharmonicity, spin–orbit coupling and excitons are omitted. PBE's zero-point shifts mostly lie within 25% of measured ones (Miglio and others, 2020), and slopes are usually too gentle. A run that names no functional takes r²SCAN where the tool allows that for the crystal, and otherwise PBEsol. In our tests on 15 crystals, r²SCAN's zero-point shifts were 40% over measured ones at the median. PBEsol's shifts are ABINIT's or Quantum ESPRESSO 7.5's, with our own pseudopotentials. r²SCAN's are VASP's, from displaced supercells. Our scripts join the sums and work out α, the expansion, supercells' force constants and, outside ABINIT, the longest waves."}, "caution": "Some of these results are doubtful; see the notes after them.", "values": {"zero-point_shift_of_the_gap_with_r²SCAN's_phonons_in_meV": -106, "shift_of_the_gap_at_300_K_from_the_static_crystal's_with_r²SCAN's_phonons_in_meV": -172, "change_of_the_gap_with_temperature_near_300_K_with_r²SCAN's_phonons_in_meV/K": -0.367, "change_of_the_gap_with_temperature_near_300_K_at_a_fixed_lattice_with_r²SCAN's_phonons_in_meV/K": -0.219, "zero-point_shift_of_the_gap_at_a_fixed_lattice_with_r²SCAN's_phonons_in_meV": -75, "shift_of_the_gap_at_300_K_at_a_fixed_lattice_with_r²SCAN's_phonons_in_meV": -114, "band_gap_at_300_K_with_r²SCAN's_phonons_in_eV": 1.26, "Fröhlich_coupling_α_of_the_more_strongly_coupled_carrier_with_r²SCAN's_phonons": 0.9}, "structure": {"cell": {"a": 7.611, "b": 6.44, "c": 6.239}, "sites": [["Cu", "4b", 0.2484, 0.1752, 0], ["Cd", "2a", 0, 0.3468, 0.4969], ["Si", "2a", 0, 0.6809, 0.9934], ["S", "2a", 0, 0.359, 0.9042], ["S", "2a", 0, 0.7086, 0.3361], ["S", "4b", 0.2238, 0.8405, 0.8653]], "relaxed_in": "r²SCAN", "starting_structure": "a calculated one from the Materials Project"}, "notes_on_the_results": {"notes": ["The gap with temperature, by the non-adiabatic theory of Allen, Heine and Cardona in VASP, with r²SCAN's electrons and harmonic phonons in the ground state's own cell. Between the ground state's band edges this calculation has a gap of 1.44 eV.", "At a fixed lattice, zero-point motion moves the valence edge (at Γ) by +32 meV and the conduction edge (at Γ) by −43, and so the gap by −75. At 300 K these are +35, −79 and −114 meV.", "For comparison, the long-range field of polar phonons alone would bind a hole by 29 meV (α = 0.86, with ⟨√m⟩² = 1.1 electron masses), and an electron by 14 meV (α = 0.42, with ⟨√m⟩² = 0.23 electron masses). That is Fröhlich's αħω, with ε∞ = 6.7, ε₀ = 9.2 and a mean polar phonon of 33 meV. The Born charges and ε∞ are by perturbation theory in our DFT code, with r²SCAN.", "The phonons' mean energy is 28 meV. The atoms' root mean square displacements along one axis at 0 and 300 K are, in pm: Si 4.7 and 8.4; S 5.0 and 9.4; Cu 5.4 and 12.4; Cd 4.5 and 11.9.", "The thermal expansion is by the quasi-harmonic approximation to first order, in the learned potential PET-OMAD, on a structure that the potential relaxed and DFT didn't. Put on the ground state's own cell, it changes the volume by +0.64% at 0 K and +1.10% at 300 K, by which temperature it has changed a by +0.62%, b by +0.24% and c by +0.24%. In r²SCAN that moves the gap by −31 and −58 meV, with a slope of −0.148 meV/K near 300 K. A second learned potential, PET-MAD, gives its own expansion, likewise of a structure that it relaxed, by which the gap in r²SCAN moves by −27 and −45 meV, with a slope of −0.110 meV/K. Such potentials' expansions are typically 10 to 20% off measurement, and they often err on which axis expands more.", "In all, the gap lies −106 meV from the static crystal's at 0 K, and −172 meV at 300 K. Near 300 K it changes by −0.367 meV/K: −0.219 by vibrations and −0.148 by expansion. With r²SCAN's static gap of 1.44 eV, that leaves 1.26 eV at 300 K.", "The phonons were calculated in one supercell, of 64 atoms and with one wave vector for its electrons, and interpolated to a mesh of 10×12×12, with a correction for longer polar waves. Halving that mesh moves the shifts at 0 and 300 K by 11 and 2 meV, and the slope by 0.04 meV/K. The interpolation has the atoms' dipoles but not their quadrupoles, which overstates the piezoelectric coupling to sound, and can steepen the gap's fall by a few hundredths of a meV/K."], "on_the_method": {"caveats": ["A second learned potential, PET-MAD, gives its own expansion, likewise of a structure that it relaxed, by which the gap in r²SCAN moves by −27 and −45 meV, with a slope of −0.110 meV/K. Such potentials' expansions are typically 10 to 20% off measurement, and they often err on which axis expands more."]}}, "run_times": {"this_calculation": ["Our DFT code, r²SCAN single point, 8 runs (16 atoms): from 14 s (72 k-points) to 20 s (120 k-points) on 4 vCPUs (AMD EPYC), summing to 2.4 min.", "Our DFT code, r²SCAN DFPT permittivity and Born charges with their ground state (16 atoms, 72 k-points, further k-points of its own for the field's response): 91 s on 16 vCPUs (AMD EPYC).", "The learned potential PET-OMAD, relaxation, and quasi-harmonic phonons in supercells (16-atom unit cell): 2.7 min on 4 vCPUs (AMD EPYC).", "Our DFT code, r²SCAN single point with band energies, 7 runs (16 atoms, 36 k-points, bands at 47 k-points): 9 to 36 s each on 16 vCPUs, summing to 1.7 min.", "Our DFT code, r²SCAN single point with band energies, 3 runs (16 atoms, 36 k-points, bands at 4 k-points): 19 to 23 s each on 4 vCPUs (Intel Xeon), summing to 62 s.", "The learned potential PET-MAD, relaxation, and quasi-harmonic phonons in supercells (16-atom unit cell): 3.3 min on 4 vCPUs (AMD EPYC)."]}}